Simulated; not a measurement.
{"formula": "BiI", "space_group": "C2/m", "property": "electric field gradients and quadrupole couplings", "method": {"name": "r²SCAN+rVV10", "program": "dft", "known_error": "In our tests on 74 crystals, 83 quadrupole couplings of various elements lay typically 10% from the measured ones, and within 25% four times in five, though small ones can be far off."}, "notes": ["The gradients are for atoms at rest. Vzz is the tensor's principal value of largest size. A coupling is the size of eQVzz/h, for the isotope's tabulated quadrupole moment Q (Stone, IAEA, INDC(NDS)-0833, 2021, and for Bi arXiv:2503.19488). A site's number counts its element's sites in the structure's order. The gradients are calculated with harder PAW data than usual, which can change the gradients at elements other than Bi by about a tenth.", "Spin–orbit coupling is left out, which can move the gradients at and beside Bi and I. In our tests it moved some heavy elements' by next to nothing, and Bi's in Bi₂Se₃ by over half.", "The remaining notes are on the crystal's structure and ground state.", "Without spin–orbit coupling, the gap in r²SCAN+rVV10 of a compound of Pb, Bi or Po can be far wider than the real one, as it is in PbTe and Bi₂Te₃.", "With spin–orbit coupling a gap in r²SCAN+rVV10 is usually too narrow, so it needn't be nearer the real one than the gap without."], "caution": "Some of these results are doubtful; see the notes after them.", "structure": {"cell": {"a": 14.649, "b": 4.369, "c": 20.163, "beta": 93.28}, "sites": [["Bi", "4i", -0.0003, 0, 0.1047], ["Bi", "4i", 0.0516, 0, 0.2538], ["Bi", "4i", 0.2595, 0, 0.6054], ["Bi", "4i", 0.3067, 0, 0.7551], ["I", "4i", 0.1047, 0, 0.4392], ["I", "4i", 0.3627, 0, 0.147], ["I", "4i", 0.3645, 0, 0.9405], ["I", "4i", 0.3835, 0, 0.3663]], "relaxed_in": "r²SCAN+rVV10", "starting_structure": "a measured one from the Crystallography Open Database"}, "values": {"sites": {"Bi1": {"Vzz_1e21_V_per_m2": -136, "asymmetry": 0.01, "Vzz_axis": "towards a neighbouring Bi", "isotope": "209Bi", "quadrupole_coupling_size_MHz": 1383, "highest_NQR_line_MHz": 231}, "Bi2": {"Vzz_1e21_V_per_m2": 21.9, "asymmetry": 0.66, "Vzz_axis": "towards a neighbouring Bi", "isotope": "209Bi", "quadrupole_coupling_size_MHz": 224, "highest_NQR_line_MHz": 35.9}, "Bi3": {"Vzz_1e21_V_per_m2": -129, "asymmetry": 0.02, "Vzz_axis": "towards a neighbouring Bi", "isotope": "209Bi", "quadrupole_coupling_size_MHz": 1317, "highest_NQR_line_MHz": 220}, "Bi4": {"Vzz_1e21_V_per_m2": 15.5, "asymmetry": 0.88, "Vzz_axis": "towards a neighbouring Bi", "isotope": "209Bi", "quadrupole_coupling_size_MHz": 158, "highest_NQR_line_MHz": 24.6}, "I1": {"Vzz_1e21_V_per_m2": -30.4, "asymmetry": 0.1, "isotope": "127I", "quadrupole_coupling_size_MHz": 505, "highest_NQR_line_MHz": 151}, "I2": {"Vzz_1e21_V_per_m2": -43.3, "asymmetry": 0.07, "isotope": "127I", "quadrupole_coupling_size_MHz": 720, "highest_NQR_line_MHz": 216}, "I3": {"Vzz_1e21_V_per_m2": -34.9, "asymmetry": 0.04, "isotope": "127I", "quadrupole_coupling_size_MHz": 580, "highest_NQR_line_MHz": 174}, "I4": {"Vzz_1e21_V_per_m2": -42.5, "asymmetry": 0.06, "isotope": "127I", "quadrupole_coupling_size_MHz": 707, "highest_NQR_line_MHz": 212}}}, "ground_state": {"method": "r²SCAN+rVV10", "program": "dft", "energy_above_hull_meV_per_atom": 13, "magnetic_order": "none"}, "notes_on_the_results": {"notes": ["By Löwdin's projections, Bi1's p orbital along the axis of Vzz holds 1.18 electrons, and the two across it 0.71 each on average; Bi2's p orbital along the axis of Vzz holds 0.95 electrons, and the two across it 1.04 each on average; Bi3's p orbital along the axis of Vzz holds 1.16 electrons, and the two across it 0.72 each on average. These counts move charge from anions to cations, so they compare only between sites with like neighbours, and to about 0.03 electron. In our tests such counts followed large changes of a gradient, but not always those of about 10%.", "Where the asymmetry is near 1, Vzz's sign and axis say little."]}, "run_times": {"this_property": ["r²SCAN+rVV10 single point with electric field gradients (16 atoms, 80 k-points, 800 eV cutoff): 44 s on 16 vCPUs (AMD EPYC).", "r²SCAN+rVV10 single point (16 atoms, 80 k-points): 28 s on 16 vCPUs (AMD EPYC).", "Together these used 19 vCPU-minutes."]}}